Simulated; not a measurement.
{"formula": "Na8BaSr3", "space_group": "P3m1", "property": "Bader charges", "method": {"name": "r²SCAN, with Bader's analysis of an all-electron density by linearised augmented plane waves (LAPW), on the structure that was relaxed by PAW", "program": "The DFT code, after a first analysis in the DFT code", "known_error": "LAPW is used since a first analysis by PAW showed a very flat density between the atoms. There a small change of the density can create, remove or multiply the electrons outside the atoms, and the DFT code warns that even a small error or strain can change an atom's charge by over 1 e. We give no figure for LAPW's own error, and these values are for one functional, one volume and one k-mesh, and for its default basis. A larger basis can still change or remove a faint maximum."}, "notes": ["Sites are numbered by element in the order of the structure's list, and are given only where an element's atoms differ by 0.05 e or more.", "A Bader charge is not an oxidation state: in a salt it's usually smaller, and in an alloy it also counts how the atoms share the space.", "Our own script averages the atoms' charges, and gives any maximum of the density on a bond between two like atoms of a non-metal or metalloid to those atoms.", "Electrons between the atoms, as in an electride, count as an atom's unless the density has a maximum there."], "structure": {"cell": {"a": 7.234, "c": 11.762}, "sites": [["Na", "1a", 0, 0, 0], ["Na", "1a", 0, 0, 0.4999], ["Na", "3d", 0.1693, 0.8307, 0.2483], ["Na", "3d", 0.8295, 0.1705, 0.7542], ["Ba", "1b", "1/3", "2/3", 0.5647], ["Sr", "1b", "1/3", "2/3", 0.9424], ["Sr", "1c", "2/3", "1/3", 0.0638], ["Sr", "1c", "2/3", "1/3", 0.4336]], "relaxed_in": "r²SCAN", "starting_structure": "a calculated one from the Alexandria database"}, "values": {"mean_charges_e": {"Na": 0.4, "Ba": 0.49, "Sr": -1.18}, "charges_of_unlike_sites_e": {"Na1": 0.47, "Na2": 0.25, "Na3": 0.45, "Na4": 0.39, "Sr1": -1.16, "Sr2": -0.82, "Sr3": -1.58}, "mean_basin_volumes_Å3": {"Na": 22.0, "Ba": 56.9, "Sr": 98.5}, "electrons_outside_the_atoms_per_formula_unit": 0.17}, "ground_state": {"method": "r²SCAN", "program": "dft", "energy_above_hull_meV_per_atom": null, "magnetic_order": "none"}, "notes_on_the_results": {"notes": ["The density has maxima away from the nuclei, whose 0.17 electrons per formula unit belong to no atom.", "Those maxima are faint: on the way to a nearby nucleus the density falls by at most 0.3%. The charges of a formula unit's atoms add up to the electrons outside the atoms, and so depend on them too.", "A run by PAW on the same build, with a cutoff of 700 eV, has 0.18 electrons per formula unit outside the atoms, and the same charges within 0.02 e."]}, "run_times": {"this_property": ["r²SCAN single point with Bader charges (12 atoms, 240 k-points): 14 s on 16 vCPUs (Intel Xeon).", "r²SCAN all-electron LAPW single point with Bader charges (12 atoms, 240 k-points): 77 s on 4 vCPUs (Intel Xeon).", "r²SCAN single point with Bader charges (12 atoms, 240 k-points, 700 eV cutoff): 2.5 min on 4 vCPUs (Intel Xeon).", "Together these used 19 vCPU-minutes."]}}